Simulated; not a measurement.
{"formula": "KFe(SO4)2·H2O", "space_group": "P2_1/m", "property": "effective masses", "method": {"name": "r²SCAN+U without spin–orbit coupling or phonons, as the bare bands' conductivity masses, averaged over each edge's carriers at 300 K", "program": "The DFT code and BoltzTraP2 26.3.1"}, "notes": ["A carrier's mass is the harmonic mean over directions.", "The distance to the next band is the least at one k-point, among the states within 0.1 eV of the edge.", "The masses are averaged over magnetic domains.", "The moments are held in their order, which a real crystal may have lost at 300 K. Another order, even of nearly the same energy, can halve or double a heavy mass.", "Values are capped at 50 mₑ. A heavier mass is only rough, and the interpolation's noise can make it far too light.", "These masses can depend strongly on the U, and with the same U two codes differed by a quarter in one of our tests. Real carriers in such a crystal may hop as small polarons, which are left out.", "The remaining notes are on the crystal's structure and ground state.", "In our tests on oxides, the gap in r²SCAN with a U missed measured ones by 0.5 eV on average, and was about as often too wide as too narrow.", "r²SCAN+U can choose the wrong magnetic order, or give one to a crystal that really has none."], "caution": "Some of these results are doubtful; see the notes after them.", "values": {"electron_mass_mₑ": "over 50", "electron_masses_by_direction_mₑ": {"along c": "over 50", "along b": "over 50", "normal to the bc plane": "over 50"}, "electron_density_of_states_mass_mₑ": 36, "effective_density_of_conduction_states_at_300_K_per_cm3": 5.5e+21, "distance_to_the_next_conduction_band_of_its_spin_eV": 0.01, "hole_mass_mₑ": 23, "hole_masses_by_direction_mₑ": {"along b": 14, "along [101]": 20, "at 7° from [10−1]": "over 50"}, "hole_density_of_states_mass_mₑ": 13, "effective_density_of_valence_states_at_300_K_per_cm3": 1.2e+21, "distance_to_the_next_valence_band_of_its_spin_eV": 0.0}, "structure": {"cell": {"a": 7.928, "b": 5.149, "c": 9.082, "beta": 102.76}, "sites": [["K", "2e", 0.0758, 0.25, 0.2151], ["Fe", "2e", 0.5892, 0.25, 0.2255], ["H", "4f", 0.3279, 0.596, 0.5001], ["S", "2e", 0.163, 0.25, 0.6553], ["S", "2e", 0.6567, 0.25, 0.8819], ["O", "2e", 0.2402, 0.25, 0.5226], ["O", "2e", 0.5604, 0.25, 0.0042], ["O", "2e", 0.6096, 0.25, 0.4542], ["O", "2e", 0.8426, 0.25, 0.9362], ["O", "2e", 0.9757, 0.25, 0.6216], ["O", "4f", 0.226, 0.0164, 0.7519], ["O", "4f", 0.3973, 0.5158, 0.2142]], "relaxed_in": "r²SCAN+U (U = 2.5 eV on Fe)", "starting_structure": "a measured one from the Crystallography Open Database"}, "ground_state": {"method": "r²SCAN+U", "program": "dft", "energy_above_hull_meV_per_atom": 0, "magnetic_order": "antiferromagnetic"}, "notes_on_the_results": {"notes": ["Electrons: 870 mₑ along c, 1800 along b and 2600 normal to the bc plane, with a harmonic mean of 1400. Their density-of-states mass, with all bands and valleys, is 36.5 mₑ. At the edge's own wavevector, the next band of its spin lies 0.01 eV higher. Among the states within 0.1 eV of the edge, that vertical distance is no smaller.", "Holes: 13.9 mₑ along b, 19.6 along [101] and 180 at 7° from [10−1], with a harmonic mean of 23.4. Their density-of-states mass, with all bands and valleys, is 13.3 mₑ. At the edge's own wavevector, the next band of its spin lies 0.06 eV lower. Among the states within 0.1 eV of the edge, that vertical distance falls to zero.", "The magnetic cell is twice as large as the crystal's primitive cell. That folds the bands, so the next band can be the same one, brought from another wavevector."], "on_the_method": {"known_error": "We have no test on magnets or on bands as narrow as its electrons' and holes', whose masses depend strongly on the functional and the U, and whose real carriers often hop as small polarons."}}, "run_times": {"this_property": ["r²SCAN+U single point with band energies, 8 runs (60 atoms, 60 k-points, spin-polarised): from 56 s (bands at 1 k-point) to 4.0 min (bands at 145 k-points) on 16 vCPUs (AMD EPYC), summing to 23 min.", "BoltzTraP2, band interpolation and Boltzmann transport (60 atoms, 34 bands, 301 irreducible k-points): 5 s on 4 vCPUs (AMD EPYC).", "Together these used 6.1 vCPU-hours."]}}